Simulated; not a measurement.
{"formula": "Cu2InAlTe4", "space_group": "I-4", "property": "piezoelectric response", "method": {"name": "r²SCAN+rVV10, from the Berry phases and stresses of strained cells, the Born charges and the vibrations at Γ, at 0 K, with the response to a field in r²SCAN", "program": "dft", "known_error": "In our tests of r²SCAN on three crystals like wurtzite, d₃₃ was 2 to 20% from the measured one, and a soft crystal's coefficients, or those whose electrons' and atoms' parts largely cancel, can be much further off."}, "notes": ["The coefficients are the independent ones of one domain, in Voigt's notation, with x along a and y in the plane of a and b. e is for a held strain, and d for a free crystal.", "The values leave out spin–orbit coupling.", "The remaining notes are on the crystal's structure and ground state.", "r²SCAN+rVV10 puts Cu's and Ag's filled d levels too high, so such a compound's gap is typically 0.6 to 1.1 eV too narrow, and can close.", "With spin–orbit coupling a gap in r²SCAN+rVV10 is usually too narrow, so it needn't be nearer the real one than the gap without."], "caution": "Some of these results are doubtful; see the notes after them.", "values": {"largest_longitudinal_e_C_per_m2": 0.02, "largest_longitudinal_d_pC_per_N": 0.4, "largest_shear_d_pC_per_N": 1.6, "size_of_hydrostatic_d_pC_per_N": 0.0, "largest_longitudinal_g_mV_m_per_N": 3.6, "largest_thickness_coupling_k2_percent": 0.0, "largest_shear_thickness_coupling_k2_percent": 0.0, "largest_clamped_film_e31f_C_per_m2": 0.05, "largest_harvesting_figure_GPa": 0.0, "e_C_per_m2": {"e14": 0.01, "e15": 0.01, "e31": -0.01, "e36": 0.05}, "d_pC_per_N": {"d14": 0.2, "d15": 0.3, "d31": -0.2, "d36": 1.5}, "elastic_constants_GPa": {"C11": 75.9, "C12": 45.1, "C13": 45.5, "C33": 74.7, "C44": 32.5, "C66": 32.5, "C16": 0.2}}, "structure": {"cell": {"a": 6.106, "c": 12.182}, "sites": [["Cu", "2a", 0, 0, 0], ["Cu", "2c", 0, 0.5, 0.25], ["In", "2b", 0, 0, 0.5], ["Al", "2d", 0, 0.5, 0.75], ["Te", "8g", 0.2286, 0.2372, 0.1304]], "relaxed_in": "r²SCAN+rVV10", "starting_structure": "a calculated one, made by putting other elements into a structure from the Materials Project or the Crystallography Open Database and relaxing it with the learned potential PET-OMat"}, "ground_state": {"method": "r²SCAN+rVV10", "program": "dft", "energy_above_hull_meV_per_atom": 3, "magnetic_order": "none"}, "notes_on_the_results": {"notes": ["The longitudinal e is largest in size along (x, y, z) = (0.62, 0.53, 0.58), at +0.02 C/m². Of that, −0.61 comes from the electrons with the atoms held, and +0.63 from the atoms' shifts.", "A plate's most nearly longitudinal thickness vibration has a coupling k² of under 0.1%, however the plate is cut. A shear thickness vibration's k² is under 0.1% in any cut.", "In a film that its substrate holds in the plane, the transverse coefficient e₃₁,f, which is the charge on its faces for a stretch in the plane, is up to 0.05 C/m² in size, with the film's normal along c. The harvesting figure e₃₁,f²/ε is under 0.1 GPa.", "In size, the largest longitudinal d is 0.4 pC/N, along (x, y, z) = (0.58, 0.58, 0.58). The largest voltage coefficient g of a plate with electrodes on its faces, which is d over the free crystal's permittivity, both along its normal, is 3.6 mV m/N, along (x, y, z) = (0.58, 0.58, 0.57). The largest shear coefficient of any cut is 1.6 pC/N in size, with the field along c, and the shear in the plane normal to the field. The crystal isn't polar, so an equal pressure on all sides gives no polarisation.", "No total e here reaches 0.1 C/m², and two programs' values can differ by 0.02 C/m², so e and the figures that follow from it are rough."]}, "run_times": {"this_property": ["r²SCAN+rVV10 finite-difference Γ-point phonons with their ground state (8 atoms, 5×5×5 k-mesh): 6.9 min on 16 vCPUs (AMD EPYC).", "r²SCAN DFPT permittivity and Born charges with their ground state (8 atoms, 5×5×5 k-mesh, 10×10×10 k-mesh for the field's response in a reduced basis): 6.7 min on 16 vCPUs (Intel Xeon).", "r²SCAN+rVV10 single point with Berry-phase polarisation, 5 runs (8 atoms, 8×8×8 k-mesh): 66 s to 2.2 min each on 16 vCPUs, summing to 8.5 min.", "Together these used 5.9 vCPU-hours."]}}